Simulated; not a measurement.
{"formula": "CrO3", "space_group": "Ama2", "property": "orbital make-up of the electronic states", "method": {"name": "r²SCAN+rVV10, with Löwdin's projections of the states", "program": "our DFT code", "known_error": "In our tests on 61 crystals, our DFT code and VASP agreed within 0.05 eV on a centre and 1 point on a share nine times in ten, but another choice of orbitals often changes a share by 10 to 60% of itself, and typically moves a centre by 0.1 eV, or by 0.3 for an early metal's d and 0.7 for a metal's p."}, "notes": ["Our DFT code projects the states on free atoms' orbitals, made orthogonal by Löwdin's method, and our own script averages over energy, so counts and shares are approximate.", "A shell's centre is the mean energy of the middle 80% of its filled states, over all its element's atoms, and its marks are the means around their 10% and 90% points. Its count includes its share of the bonds, so a formally empty shell has one too.", "What a shell has below the lowest energy that is counted, as in the 2s bands of N, O and F, is left out, so its count can be short.", "Energies are from the valence-band top, and states are counted down to −12 eV. A shell may have gaps between its marks, so its centre is a mean and needn't be a level. Weight in a distant band can pull a mark far out, and the centre too.", "The shares of the highest filled and the lowest empty state are means over any states that are degenerate with them. Those within 0.3 eV can differ, since a flatter band nearby can outweigh that state.", "The rest of the states lies in shells that aren't named, such as most elements' outer s, or in no orbital, as between the atoms. Most metals' empty p shells aren't projected on, so their neighbours' counts and shares take in part of that weight.", "The remaining notes are on the crystal's structure and ground state.", "The gap in r²SCAN+rVV10 is typically 20 to 30% too narrow, by our tests."], "values": {"filled_shells": {"Cr 3d": {"electrons_per_atom": 3.9, "centre_eV": -3.74, "lower_mark_eV": -5.0, "upper_mark_eV": -2.3}, "O 2p": {"electrons_per_atom": 4.5, "centre_eV": -2.36, "lower_mark_eV": -4.6, "upper_mark_eV": -0.5}}, "shares_within_0.3_eV_of_the_valence_band_top_percent": {"O 2p": 98, "Cr 3d": 1, "the rest": 1}, "shares_within_0.3_eV_of_the_conduction_band_bottom_percent": {"Cr 3d": 58, "O 2p": 38, "the rest": 4}, "shares_of_the_highest_filled_state_percent": {"O 2p": 99, "the rest": 1}, "shares_of_the_lowest_empty_state_percent": {"Cr 3d": 60, "O 2p": 35, "the rest": 5}}, "structure": {"cell": {"a": 5.684, "b": 8.253, "c": 4.683}, "sites": [["Cr", "4b", 0.25, 0.1033, 0], ["O", "4a", 0, 0, 0.1158], ["O", "4b", 0.25, 0.1192, 0.6679], ["O", "4b", 0.25, 0.2778, 0.1313]], "relaxed_in": "r²SCAN+rVV10", "starting_structure": "a calculated one from the Materials Project"}, "ground_state": {"method": "r²SCAN+rVV10", "program": "our DFT code", "energy_above_hull_meV_per_atom": 43, "magnetic_order": "none"}, "run_times": {"this_property": ["Our DFT code, r²SCAN+rVV10 single point with density of states (8 atoms, 180 k-points, 1,960-point k-mesh for the density of states): 15 s on 16 vCPUs (AMD EPYC)."]}}